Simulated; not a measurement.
{"formula": "CaYCuS3", "space_group": "Pnma", "property": "effective masses", "method": {"name": "r²SCAN without spin–orbit coupling or phonons, as the bare bands' conductivity masses, averaged over each edge's carriers at 300 K", "program": "The DFT code and BoltzTraP2 26.3.1", "known_error": "In our tests against HSE06 with spin–orbit coupling, r²SCAN's mean masses were 8% off for the electrons of 12 semiconductors and 13% off for the holes of nine, which were mostly too light."}, "notes": ["A carrier's mass is the harmonic mean over directions.", "The distance to the next band is the least at one k-point, among the states within 0.1 eV of the edge.", "The remaining notes are on the crystal's structure and ground state.", "r²SCAN puts Cu's and Ag's filled d levels too high, so such a compound's gap is typically 0.6 to 1.1 eV too narrow, and can close."], "structure": {"cell": {"a": 10.252, "b": 3.847, "c": 12.556}, "sites": [["Ca", "4c", 0.2144, 0.25, 0.0006], ["Y", "4c", 0.4795, 0.25, 0.2376], ["Cu", "4c", 0.2698, 0.25, 0.7266], ["S", "4c", 0.1035, 0.25, 0.6033], ["S", "4c", 0.236, 0.25, 0.3345], ["S", "4c", 0.4507, 0.25, 0.6159]], "relaxed_in": "r²SCAN", "starting_structure": "a calculated one from the Open Quantum Materials Database"}, "values": {"electron_mass_mₑ": 0.72, "electron_masses_by_direction_mₑ": {"along b": 0.4, "along a": 1.1, "along c": 1.2}, "electron_density_of_states_mass_mₑ": 0.84, "effective_density_of_conduction_states_at_300_K_per_cm3": 1.9e+19, "conduction_bottom_at": "Γ", "distance_to_the_next_conduction_band_eV": 0.22, "hole_mass_mₑ": 1.3, "hole_masses_by_direction_mₑ": {"along b": 0.66, "along a": 1.8, "along c": 4.6}, "hole_density_of_states_mass_mₑ": 1.8, "effective_density_of_valence_states_at_300_K_per_cm3": 5.9e+19, "valence_top_at": "Γ", "distance_to_the_next_valence_band_eV": 0.0}, "ground_state": {"method": "r²SCAN", "program": "dft", "energy_above_hull_meV_per_atom": 0, "magnetic_order": "none"}, "run_times": {"this_property": ["r²SCAN single point with band energies, 6 runs (24 atoms, 20 k-points): from 8 s (bands at 30 k-points) to 44 s (bands at 320 k-points) on 16 vCPUs (AMD EPYC), summing to 2.8 min.", "BoltzTraP2, band interpolation and Boltzmann transport (24 atoms, 10 bands, 347 irreducible k-points): 13 s on 4 vCPUs (AMD EPYC).", "Together these used 45 vCPU-minutes."]}}